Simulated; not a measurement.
{"formula": "CsNaGeF6", "space_group": "Pbcm", "property": "large polarons", "method": {"name": "r²SCAN, by Fröhlich's model and Feynman's solution of it, from the band masses, the Born charges and the vibrations at Γ", "program": "dft", "known_error": "In our tests on six simple semiconductors and halides, the electrons' coupling lay within 20% of the value that follows from measurements in five (listed by Devreese, arXiv:cond-mat/0004497) and was half of it in CuCl (whose measured phonon we took from memory), and holes, edges of d or f bands and compounds of Pb, Bi or Po weren't tested."}, "notes": ["Masses are in electron masses, at the polar phonons' energy from each band edge, and α is the Fröhlich coupling. The model leaves out short-range forces, which can trap a carrier whatever its α.", "Here k is in the reciprocal vectors of the cell that is given.", "The remaining notes are on the crystal's structure and ground state.", "The gap of a halide in r²SCAN is typically 25 to 35% too narrow, by our tests."], "structure": {"cell": {"a": 6.487, "b": 10.817, "c": 8.219}, "sites": [["Cs", "4c", 0.1683, 0.25, 0], ["Na", "4d", 0.2973, 0.5696, 0.25], ["Ge", "4d", 0.2705, 0.9221, 0.25], ["F", "4d", -0.0036, 0.4704, 0.25], ["F", "4d", 0.1862, 0.7631, 0.25], ["F", "4d", 0.3538, 0.0824, 0.25], ["F", "4d", 0.4611, 0.3765, 0.25], ["F", "8e", 0.2681, 0.5768, 0.5313]], "relaxed_in": "r²SCAN", "starting_structure": "a calculated one from the Materials Cloud three-dimensional crystals database, as copied in the data set Massive Atomic Diversity"}, "values": {"electron_frohlich_coupling": 5.91, "electron_polaron_binding_meV": null, "electron_polaron_mass_m_e": null, "hole_frohlich_coupling": null, "hole_polaron_binding_meV": null, "hole_polaron_mass_m_e": null, "mean_longitudinal_polar_phonon_meV": 29}, "ground_state": {"method": "r²SCAN", "program": "dft", "energy_above_hull_meV_per_atom": 1, "magnetic_order": "none"}, "notes_on_the_results": {"notes": ["ε∞ is 2.00 and ε₀ is 5.78, and 1/ε∞ − 1/ε₀, as a mean over directions, is 0.324. The longitudinal polar modes that screen most lie between 10 and 79 meV. One mean stands for them only roughly.", "Electrons, at Γ: the conductivity mass is 0.60, and α uses ⟨√m⟩² = 0.60. Summed over the polar modes, α is 5.91, and with a mean phonon of 29 meV the length √(ħ/2mω) is 14.8 Å. The polaron is bound by 192 meV, and its mass is 3.8. The polaron's binding and mass count as no value, since so strongly coupled a carrier may well trap itself and hop, which a large polaron's model doesn't describe.", "Holes, at the zone-boundary point k = (0.5, 0, 0): their bands are flat in some direction, so they have no mass, and the model doesn't apply."]}, "run_times": {"this_property": ["r²SCAN DFPT Γ-point phonons, permittivity and Born charges with their ground state (36 atoms, 24 k-points, further k-points of its own for the field's response): 80 s on 16 vCPUs (AMD EPYC).", "r²SCAN single point with band energies, 2 runs (36 atoms, 24 k-points, bands at 56 k-points): 21 to 33 s each on 16 vCPUs.", "Together these used 36 vCPU-minutes."]}}